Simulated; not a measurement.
{"formula": "V7As4", "space_group": "C2/m", "property": "relaxed structure and formation energy", "method": {"name": "r²SCAN", "program": "dft", "known_error": "On magnetic metals in our tests, it missed measured formation enthalpies by 0.08 eV per atom and volumes by 2% on average. Its competing phases and elements may have used any of our builds. Put on one zero, their energies agreed within 0.13 meV per atom in nine of ten, but about one magnetic run in fifty ended in another state."}, "notes": ["A learned potential took the relaxation's first steps, and DFT finished it. No distortion of lower symmetry was looked for, except any that an order of spins or orbitals brings, so the crystal may be unstable against one.", "The hull is built from a list of measured and predicted phases of these elements, in the same method. Most of those were relaxed by a learned potential and then loosely by DFT, which in a few left the potential's cell as it was.", "In our tests the cohesive energies of 22 transition metals missed by 0.4 eV per atom on average, and a compound carries its elements' errors in proportion.", "The states at the Fermi level are averaged over about 0.1 eV.", "A label such as V1 counts that element's sites, in the structure's order.", "The formation energy is relative to bcc V and black As (not its usual form).", "Our list of phases has no other structure of this formula, so none was compared.", "r²SCAN can give a metal moments that are too large, or that the real one lacks, and can choose the wrong order."], "values": {"formation_energy_eV_per_atom": -0.536, "energy_above_hull_meV_per_atom": 55, "cohesive_energy_eV_per_atom": 4.55, "band_gap_eV": 0.0, "states_at_fermi_level_per_eV_per_atom": 0.65, "unenhanced_sommerfeld_coefficient_mJ_per_K2_per_mol_of_atoms": 1.52, "density_g_per_cm3": 6.89, "volume_Å3_per_atom": 14.38, "magnetic_order": "antiferromagnetic", "kind_of_order_is_decided_in_this_method": true, "net_moment_μB_per_formula_unit": 0.0, "dimensions_of_bonding": 3, "is_polar": false, "nearest_neighbours_Å": {"V–As": 2.43}, "neighbours": {"V1": "4 As (2 at 2.48 and 2 at 2.60 Å) and 8 V (4 at 2.84 and 4 at 3.00 Å)", "V2": "4 As (2 at 2.48 and 2 at 2.56 Å) and 8 V (4 at 2.67 and 4 at 3.04 Å)", "V3": "5 As (1 at 2.46 and 4 at 2.49 Å) and 10 V (2 at 2.67 and 8 at 3.00 to 3.38 Å)", "V4": "5 As (2 at 2.54, 2 at 2.55 and 1 at 2.65 Å) and 12 V at 2.87 to 3.38 Å", "V5": "4 As (2 at 2.43, 1 at 2.47 and 1 at 2.59 Å) and 8 V at 2.72 to 3.25 Å", "V6": "5 As (1 at 2.43, 2 at 2.48 and 2 at 2.50 Å) and 8 V at 2.72 to 3.27 Å", "V7": "5 As (2 at 2.50, 2 at 2.56 and 1 at 2.78 Å) and 11 V at 3.00 to 3.43 Å", "V8": "5 As (2 at 2.53, 2 at 2.55 and 1 at 2.93 Å) and 11 V at 2.75 to 3.43 Å", "As1": "7 V at 2.43 to 2.56 Å", "As2 and As4": "9 V at 2.43 to 2.93 Å", "As3": "8 V at 2.47 to 2.54 Å"}, "lowest_mixture_of_other_formulas": [{"formula": "V4As3", "space_group": "C2/m", "share_of_atoms": 0.636, "formation_energy_eV_per_atom": -0.629, "structure_is_from": "the Materials Project"}, {"formula": "V3As", "space_group": "Pm-3n", "share_of_atoms": 0.364, "formation_energy_eV_per_atom": -0.527, "structure_is_from": "the Materials Project"}], "energy_above_that_mixture_meV_per_atom": 55}, "structure": {"cell": {"a": 14.433, "b": 3.38, "c": 13.408, "beta": 104.74}, "sites": [["V", "2a", 0, 0, 0], ["V", "2d", 0, 0.5, 0.5], ["V", "4i", 0.0013, 0, 0.6541], ["V", "4i", 0.1814, 0, 0.5449], ["V", "4i", 0.194, 0, 0.3062], ["V", "4i", 0.2111, 0, 0.7918], ["V", "4i", 0.3383, 0, 0.0315], ["V", "4i", 0.4274, 0, 0.8274], ["As", "4i", 0.0613, 0, 0.8434], ["As", "4i", 0.1773, 0, 0.109], ["As", "4i", 0.3703, 0, 0.3381], ["As", "4i", 0.3716, 0, 0.6011]], "relaxed_in": "r²SCAN", "before_relaxation": {"source": "a guess, made by putting other elements into another crystal's structure, and relaxing or resizing it with learned potentials", "space_group": "C2/m", "cell": {"a": 14.443, "b": 3.337, "c": 13.304, "beta": 104.63}, "sites": [["V", "2a", 0, 0, 0], ["V", "2d", 0, 0.5, 0.5], ["V", "4i", 0.0024, 0, 0.656], ["V", "4i", 0.1836, 0, 0.5439], ["V", "4i", 0.1953, 0, 0.3052], ["V", "4i", 0.2111, 0, 0.7939], ["V", "4i", 0.3342, 0, 0.0321], ["V", "4i", 0.4288, 0, 0.8277], ["As", "4i", 0.0625, 0, 0.8451], ["As", "4i", 0.1758, 0, 0.1074], ["As", "4i", 0.3698, 0, 0.339], ["As", "4i", 0.3717, 0, 0.6028]]}}, "notes_on_the_results": {"notes": ["Through its 4 to 5 As, each V shares a face with 0 to 1 V, edges with 8 to 12 V, and corners with 12 to 15 V (V–As–V 88 to 142°).", "The relaxed crystal is itself among the listed phases, one built by analogy with a form of Nb₇As₄."]}, "run_times": {"relaxation_and_ground_state": ["The learned potential PET-OMat, first guess at the structure, which DFT may not use (22 atoms): 10 s on 4 vCPUs (Intel Xeon).", "r²SCAN single point, 12 runs (22 atoms, spin-polarised): from 2.0 min to 22 min (both of those: 144 k-points, light settings) on 16 vCPUs, summing to 2.7 h.", "r²SCAN relaxation, 2 runs (spin-polarised, 7 steps): 67 s (44 atoms, 72 k-points) and 2.1 min (22 atoms, 144 k-points) on 16 vCPUs.", "r²SCAN single point, 64 runs: from 13 s (22 atoms, 144 k-points, spin-polarised, light settings) to 2.6 min (44 atoms, 162 k-points, spin-polarised) on 16 vCPUs, summing to 61 min.", "r²SCAN single point with band energies (44 atoms, 162 k-points, bands at 120 k-points, spin-polarised): 2.3 min on 16 vCPUs (AMD EPYC).", "Together these used 61 vCPU-hours."]}}